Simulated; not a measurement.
{"formula": "Bi2CmO4At", "space_group": "P4/mmm", "property": "refractive index and optical absorption", "method": {"name": "r²SCAN by independent particles, moved to HSE06's gap, without excitons, local fields, phonons or spin–orbit coupling", "program": "dft", "known_error": "In our test on PbTe, whose gap spin–orbit coupling nearly closes, this method falsely made it a solar cell of 28% efficiency."}, "notes": ["Spin–orbit coupling, which is left out, may change the gap and this spectrum.", "The onsets share the error of HSE06's gap. We have no test on such magnets, and in our tests on four magnetic dioxides of actinides HSE06 missed the measured gap by 0.3 eV on average.", "The remaining notes are on the crystal's structure and ground state.", "Nearly all the compounds of At and Cm from which the hull is built are copies of like elements' compounds, so a missing competing phase is likelier than usual.", "Spin–orbit coupling, left out unless a result names it, is strong in At. In our r²SCAN tests it raised four astatides' formation energies by 0.2 eV per At atom, lowered KAtF₄'s by as much, and narrowed the astatides' gaps by up to 0.9 eV.", "The ground state's two gaps alone don't show whether spin–orbit coupling has inverted the bands.", "With spin–orbit coupling a gap in r²SCAN is usually too narrow, unless the bands are inverted, so it needn't be nearer the real one than the gap without.", "r²SCAN can choose the wrong magnetic order, or give one to a crystal that really has none."], "caution": "Some of these results are doubtful; see the notes after them.", "values": {"refractive_index_at_long_wavelengths": 2.5, "electronic_permittivity": 6.26, "refractive_index_at_589_nm": 2.71, "refractive_index_at_589_nm_by_polarisation": {"across c": 2.78, "along c": 2.54}, "birefringence_at_long_wavelengths": 0.137, "birefringence_at_589_nm": 0.239, "abbe_number": null, "onset_of_direct_absorption_at_1_per_μm_eV": 2.34, "onset_above_band_gap_eV": 1.16, "onset_of_direct_absorption_at_10_per_μm_eV": 3.55, "direct_absorption_at_589_nm_per_μm": 0.0079, "efficiency_of_an_ideal_solar_cell_0.5_μm_thick_by_direct_absorption_percent": 6.5}, "structure": {"cell": {"a": 3.979, "c": 9.904}, "sites": [["Bi", "2g", 0, 0, 0.2533], ["Cm", "1c", 0.5, 0.5, 0], ["O", "4i", 0, 0.5, 0.146], ["At", "1d", 0.5, 0.5, 0.5]], "relaxed_in": "r²SCAN", "starting_structure": "a guess, made by putting other elements into another crystal's structure, with its cell estimated from like compounds, by learned potentials and a fit to DFT's volumes"}, "ground_state": {"method": "r²SCAN", "program": "dft", "energy_above_hull_meV_per_atom": 0, "magnetic_order": "antiferromagnetic"}, "notes_on_the_results": {"notes": ["Spin–orbit coupling takes much of r²SCAN's gap, so this spectrum, which lacks it, may be far from the real one.", "Every transition is moved up by 0.93 eV, which makes the least direct gap 1.75 eV, as in HSE06. The band gap in HSE06 is 1.17 eV, and without phonons nothing is absorbed between the two.", "The transition across r²SCAN's least direct gap is forbidden or nearly so: its Kane energy 2|p|²/m is under 0.01 eV. The first transition at that point whose mean Kane energy is 1 eV or more lies 0.57 eV higher.", "Direct absorption that is under 1 per μm, but can still matter in a thick piece, begins at the least direct gap of 1.75 eV.", "Some polarisation reaches 1 per μm at 2.33 eV, and at 3.05 eV all of them do, a spread of 0.72 eV. By axis, it is first reached at 2.33 eV across c and 3.05 eV along c.", "Up to 9 eV, the mean ε₂, smoothed by 0.1 eV, has a peak of 11 at 6.4 eV.", "Light of 589 nm lies above the direct gap, so the index there is the real part of a complex one, which we haven't tested and which can change fast with the wavelength. The mean index rises by 0.2053 from 656 to 486 nm, for an Abbe number of 8.3, which doesn't count, since the crystal absorbs at or near those wavelengths.", "Sunlight (AM1.5G) offers 41.2 mA/cm² above the band gap of 1.17 eV, of which a film 500 nm thick on a mirror, with no reflection at its front, absorbs 8.4 by direct transitions. With only the radiative loss of a perfect absorber with that gap, a film's efficiency would be 6.5%. With so indirect a gap a real film also absorbs with a phonon's help, as silicon does, and could be far more efficient. That is as uncertain as the absorption near the edge.", "The shift exceeds the gap that it corrects, so the strength of the absorption near the edge is uncertain. Where that absorption is strong, the index is uncertain too, even at long wavelengths. In a magnet one shift for all transitions is crude, and those within an ion's own shell, which colour many such crystals, are missing. With Bi, Cm and At, spin–orbit coupling could lower the edge by anything from almost nothing to about 1.2 eV, and no value from this spectrum is corrected for that. If p, d or f levels of Bi, Cm and At form a band edge, spin–orbit coupling mixes them, which can brighten a weak or forbidden transition, though not one that parity forbids, and can shrink the spread between polarisations. r²SCAN misplaces the f levels of Cm, so the transitions from or to them are unreliable.", "The remaining notes are on the crystal's structure and ground state.", "At its size, the gap in r²SCAN is typically 20 to 40% too narrow, by our tests, and can be under half the real one."]}, "run_times": {"this_property": ["HSE06 single point with band energies (16 atoms, 32 k-points, bands at 3 k-points, spin-polarised): 6.3 min on 16 vCPUs (Intel Xeon).", "PBEsol+U single point (16 atoms, 9 k-points, spin-polarised): 10 s on 4 vCPUs (Intel Xeon).", "HSE06 single point (16 atoms, 32 k-points, spin-polarised): 2.2 min on 16 vCPUs (Intel Xeon).", "r²SCAN single point with independent-particle optics, 2 runs (16 atoms, 128 k-points, spin-polarised): 2.0 min (1 k-point for the optics, 47 empty bands) and 16 min (85 empty bands, k·p interpolation between the k-points) on 4 vCPUs (Intel Xeon).", "Together these used 3.5 vCPU-hours."]}}